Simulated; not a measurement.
{"formula": "Ni3OF5", "space_group": "P2_1", "property": "band gap", "method": {"name": "HSE06, without phonons or spin–orbit coupling", "program": "dft", "known_error": "In our tests on 44 magnetic insulators of 3d metals, HSE06 missed the measured gap, mostly an edge of absorption, by 0.7 eV on average, and was usually too wide."}, "notes": ["Excitations within a partly filled d shell can absorb light far below this gap.", "Coordinates of k are in the reciprocal axes of the conventional cell.", "The remaining notes are on the crystal's structure and ground state.", "r²SCAN+U can choose the wrong magnetic order, or give one to a crystal that really has none."], "structure": {"cell": {"a": 5.575, "b": 4.639, "c": 7.697, "beta": 93.9}, "sites": [["Ni", "2a", 0.0763, 0, 0.3307], ["Ni", "2a", 0.2518, 0.5015, 0.9914], ["Ni", "2a", 0.412, 0.9791, 0.6682], ["O", "2a", 0.2133, 0.6898, 0.7666], ["F", "2a", 0.0442, 0.7867, 0.1023], ["F", "2a", 0.1219, 0.1934, 0.5636], ["F", "2a", 0.2856, 0.2946, 0.2258], ["F", "2a", 0.3809, 0.7939, 0.4295], ["F", "2a", 0.453, 0.1913, 0.8975]], "relaxed_in": "r²SCAN+U (U = 2.4 eV on Ni)", "starting_structure": "a calculated one from the Alexandria database"}, "values": {"band_gap_eV": 2.78, "gap_type": "indirect", "valence_top_at": "Γ", "conduction_bottom_at": "zone-boundary point k = (0, 0.5, 0)", "least_direct_gap_eV": 2.92, "least_direct_gap_at": "Γ", "sizes_of_the_largest_moments_within_atomic_spheres_μB": {"Ni": 1.8, "O": 0.82}}, "ground_state": {"method": "r²SCAN+U", "program": "dft", "energy_above_hull_meV_per_atom": 68, "band_gap_eV": 1.29, "magnetic_order": "antiferromagnetic"}, "run_times": {"this_property": ["HSE06 single point with band energies (18 atoms, 48 k-points, bands at 4 k-points, spin-polarised): 51 s on 16 vCPUs (AMD EPYC)."]}}